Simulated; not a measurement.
{"formula": "LiFePO4", "space_group": "Cmcm", "property": "lattice thermal conductivity", "of": {"temperature_K": 600}, "method": {"name": "the phonons' Boltzmann equation with three-phonon, four-phonon and isotope scattering but none by spins, and wave-like tunnelling between branches, on forces from r²SCAN+U", "program": "The DFT code, phono3py 4.13 and FourPhonon 1.3, with our own scripts for the force constants", "known_error": "In our test of r²SCAN near 300 K on 7 crystals with such strongly damped phonons, it was typically a factor of 1.4 from the measured value, and mostly too low. None of those was a metal or a magnet, or held hydrogen."}, "notes": ["The conductivity is a mean over directions, for the perfect lattice as it is at 0 K, whether or not that survives to this temperature.", "The force constants were fitted to the forces in 100 randomly displaced supercells, with Born charges found by perturbation theory with PBEsol+U, on the crystal as relaxed in that, with a U of 3.5 eV on Fe.", "The forces are those of the antiferromagnetic state that was calculated, at 0 K. Heat that the spins carry is left out, and so is their scattering of phonons. That scattering would lower the lattice's part, above all where the spins are disordered. In our test at 300 K, MnF₂, MnO and MnTe, and NiO and Fe₂O₃ with a U, came out at 0.7 to 1.4 times their measured conductivities, but Cr₂O₃ at 3.4 times.", "The strongest bonds set the cubic forces' share, which says little of a loosely held atom.", "The carriers' medians are weighted by the heat that each mode carries, and that of the free path needn't be the product of the other two. These medians follow whichever modes still carry the heat, so more scattering can raise them.", "Branches are counted from the lowest at each wavevector.", "The phonons' mesh has 630 wavevectors, and a listed mode's share of the heat is that of all its equivalent wavevectors together. The modes nearest Γ also stand for the longer waves that the mesh misses, so their shares, and those of the lowest frequencies, depend on the mesh. The four-phonon rates are sampled at random, so the lifetime and share of a mode that is scattered mostly that way can be far off.", "Tunnelling between branches is in the conductivity, and is left out of the shares of the heat and of the medians.", "An element's sites are numbered in the order in which the structure lists them.", "The heat capacity and the diffusivity too are the vibrations' alone.", "Wavevectors q are in the reciprocal axes of the conventional cell.", "The remaining notes are on the crystal's structure and ground state.", "The measured crystal that matches it was made under high pressure, and may be only metastable at normal pressure.", "A real form can lie above another if it is made at high pressure or temperature. DFT can also misrank two forms, as r²SCAN puts rutile above anatase, and hcp Co above bcc.", "In our tests on oxides, the gap in r²SCAN with a U missed measured ones by 0.5 eV on average, and was about as often too wide as too narrow.", "r²SCAN+U can choose the wrong magnetic order, or give one to a crystal that really has none."], "caution": "Some of these results are doubtful; see the notes after them.", "structure": {"cell": {"a": 5.588, "b": 8.252, "c": 6.15}, "sites": [["Li", "4c", 0, 0.3358, 0.25], ["Fe", "4a", 0, 0, 0], ["P", "4c", 0, 0.6494, 0.25], ["O", "8f", 0, 0.2458, 0.5449], ["O", "8g", 0.2217, 0.5349, 0.25]], "relaxed_in": "r²SCAN+U (U = 2.5 eV on Fe)", "starting_structure": "a measured one from the Crystallography Open Database"}, "values": {"conductivity_W_per_m_K": 3.4, "conductivity_by_axis_W_per_m_K": {"a": 3.3, "b": 3.5, "c": 3.5}, "isotopically_pure_conductivity_W_per_m_K": 3.4, "conductivity_in_100_nm_grains_W_per_m_K": 3.0, "conductivity_by_axis_within_one_100_nm_grain_W_per_m_K": {"a": 3.0, "b": 3.0, "c": 3.1}, "frequency_below_which_heat_is_carried_in_100_nm_grains_cm-1": {"50%": 104, "90%": 278}, "percent_of_heat_by_the_lowest_three_branches_in_100_nm_grains": 70, "lattice_thermal_diffusivity_mm2_per_s": 0.95, "isochoric_heat_capacity_MJ_per_m3_K": 3.6, "heat_carriers": {"median_free_path_nm": 8.6, "median_speed_km_per_s": 3.5, "median_lifetime_ps": 2.3, "percent_of_heat_capacity_that_carries_half_the_heat": 1.3}, "frequency_below_which_heat_is_carried_cm-1": {"50%": 93, "90%": 250}, "percent_of_heat_by_frequency_cm-1": {"0 to 100": 53, "100 to 200": 33, "200 to 300": 6, "300 to 400": 2, "400 to 500": 1, "500 to 600": 1, "over 600": 4}, "percent_of_heat_by_branch": {"1": 23, "2": 29, "3": 21, "4": 5, "5": 2, "6": 2, "7 to 42": 18}, "modes_that_carry_the_most_heat": [{"branch": 3, "at": "q = (0, 1/5, 0)", "equivalent_wavevectors": 2, "frequency_cm-1": 63, "speed_km_per_s": 7.5, "lifetime_ps": 7.7, "percent_of_heat": 2.9}, {"branch": 2, "at": "q = (0, 0, 1/7)", "equivalent_wavevectors": 2, "frequency_cm-1": 33, "speed_km_per_s": 4.2, "lifetime_ps": 21, "percent_of_heat": 2.3}, {"branch": 3, "at": "q = (1/9, 1/5, 0)", "equivalent_wavevectors": 4, "frequency_cm-1": 73, "speed_km_per_s": 6.7, "lifetime_ps": 4.3, "percent_of_heat": 2.0}, {"branch": 3, "at": "q = (0, 1/5, 1/7)", "equivalent_wavevectors": 4, "frequency_cm-1": 82, "speed_km_per_s": 7.0, "lifetime_ps": 3.8, "percent_of_heat": 2.0}, {"branch": 3, "at": "q = (1/9, 1/5, 1/7)", "equivalent_wavevectors": 8, "frequency_cm-1": 90, "speed_km_per_s": 6.5, "lifetime_ps": 2.4, "percent_of_heat": 1.9}, {"branch": 2, "at": "q = (0, 1/5, 0)", "equivalent_wavevectors": 2, "frequency_cm-1": 33, "speed_km_per_s": 4.0, "lifetime_ps": 17, "percent_of_heat": 1.8}, {"branch": 2, "at": "q = (1/9, 0, 1/7)", "equivalent_wavevectors": 4, "frequency_cm-1": 39, "speed_km_per_s": 3.9, "lifetime_ps": 11, "percent_of_heat": 1.7}, {"branch": 3, "at": "q = (1/9, 0, 0)", "equivalent_wavevectors": 2, "frequency_cm-1": 48, "speed_km_per_s": 7.1, "lifetime_ps": 6.2, "percent_of_heat": 1.6}], "heat_capacity_weighted_anharmonic_linewidth_percent_of_frequency": 7.6, "that_linewidth_without_four_phonon_scattering_percent": 5.0, "cubic_forces_at_classical_thermal_displacements_percent_of_harmonic": 21, "four_phonon_percent_of_heat_carrying_phonons_scattering": 16, "tunnelling_percent_of_conductivity": 18}, "ground_state": {"method": "r²SCAN+U", "program": "dft", "energy_above_hull_meV_per_atom": 12, "magnetic_order": "antiferromagnetic"}, "notes_on_the_results": {"notes": ["The conductivity would be 19% higher without four-phonon scattering, and 1% higher in the relaxation-time approximation.", "Our own correction for the longest sound waves, which phono3py's mesh samples poorly, gives 10% of the conductivity.", "The grains' walls are taken to scatter every phonon. The conductivity in grains includes 0.62 W/(m K) of tunnelling, which was calculated again with the walls' scattering added to the modes' widths. The values by axis within one grain include tunnelling.", "Tunnelling isn't calculated again for the mean values without four-phonon scattering and with one isotope of each element, but is held at 0.62 W/(m K).", "By the fitted force constants, the lowest optical mode at Γ is 127 cm⁻¹, moving the atoms mostly along c, with 59% of its kinetic energy on O (56% on O1), 30% on P and 11% on Li; and the lowest mode of the waves that double the cell, at q = (0, 0, 1/2), is 95 cm⁻¹, moving the atoms mostly along a, with 47% of its kinetic energy on Fe, 32% on O (21% on O2 and 11% on O1) and 15% on P. A mode can be low because its atoms are heavy, so these shares needn't show which atom is held most loosely.", "At 600 K its phonons are strongly damped. Heat then also shifts their frequencies, which is left out, and can change the value by a third or more.", "A separate calculation of its harmonic spectrum, by frozen waves, found no imaginary mode at its own wavevectors.", "The remaining notes are on the crystal's structure and ground state.", "The crystal lies 12 meV per atom above another structure of this formula, a measured one (COD 4001845) in space group Pnma.", "In rougher runs, whose k-points may differ, another magnetic order lies only 1.5 meV per Fe above the one that is given, and has a gap in r²SCAN+U that is about 0.6 eV narrower."]}, "run_times": {"this_property": ["Drawing of randomly displaced supercells: 3 s on 4 vCPUs (AMD EPYC).", "r²SCAN+U single point, 100 runs (spin-polarised): from 21 s (56 atoms, 6 k-points) to 98 s (70 atoms, 6 k-points) on 16 vCPUs, summing to 62 min.", "r²SCAN+U single point, 4 runs (42 atoms, 6 k-points, spin-polarised): 46 to 55 s each on 4 vCPUs (AMD EPYC), summing to 3.3 min.", "PBEsol+U single point, 4 runs (14 atoms, spin-polarised): from 8 s (45 k-points, light settings) to 17 s (60 k-points) on 4 vCPUs (AMD EPYC), summing to 46 s.", "PBEsol+U single point (14 atoms, 288 k-points, spin-polarised): 12 s on 16 vCPUs (AMD EPYC).", "PBEsol+U search for the lowest filling of the orbitals, 2 runs (14 atoms, 3×3×3 k-mesh, spin-polarised, light settings): 7 to 24 s each on 4 vCPUs (AMD EPYC).", "PBEsol+U relaxation (14 atoms, 60 k-points, spin-polarised, 7 steps): 12 s on 16 vCPUs (AMD EPYC).", "PBEsol+U single point with band energies, 2 runs (14 atoms, 288 k-points, spin-polarised): 14 s (bands at 112 k-points) and 14 s (bands at 40 k-points) on 16 vCPUs (AMD EPYC).", "PBEsol+U DFPT permittivity and Born charges with their ground state (14 atoms, 60 k-points, 240-point k-mesh for the field's response in a reduced basis, 480-point k-mesh for the sum of the electric susceptibility, spin-polarised): 2.6 min on 16 vCPUs (AMD EPYC).", "phono3py and FourPhonon, phonon Boltzmann transport with three-phonon scattering and randomly sampled four-phonon processes, after a fit of force constants to given forces (14 atoms, 630 three-phonon q-points): 5.2 min on 16 vCPUs (AMD EPYC).", "Together these used 19 vCPU-hours."]}}